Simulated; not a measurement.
{"formula": "KAg(NO3)4", "space_group": "P2_1/c", "property": "electric field gradients and quadrupole couplings", "method": {"name": "r²SCAN", "program": "dft", "known_error": "In our tests on 74 crystals, 83 quadrupole couplings of various elements lay typically 10% from the measured ones, and within 25% four times in five, though small ones can be far off."}, "notes": ["The gradients are for atoms at rest. Vzz is the tensor's principal value of largest size. A coupling is the size of eQVzz/h, for the isotope's tabulated quadrupole moment Q (Stone, IAEA, INDC(NDS)-0833, 2021). A site's number counts its element's sites in the structure's order.", "The remaining notes are on the crystal's structure and ground state.", "In our tests on oxides and fluorides of Cu or Ag that is beyond divalent, the gap in r²SCAN was typically 45 to 65% narrower than HSE06's, which may itself be too wide."], "caution": "Some of these results are doubtful; see the notes after them.", "values": {"sites": {"K": {"Vzz_1e21_V_per_m2": 1.21, "asymmetry": 0.88, "isotope": "39K", "quadrupole_coupling_size_MHz": 1.76, "highest_NQR_line_MHz": 0.987}, "Ag": {"Vzz_1e21_V_per_m2": -7.18, "asymmetry": 0.1}, "N1": {"Vzz_1e21_V_per_m2": 1.32, "asymmetry": 0.1, "Vzz_axis": "towards a neighbouring O", "isotope": "14N", "quadrupole_coupling_size_MHz": 0.653, "highest_NQR_line_MHz": 0.506}, "N2": {"Vzz_1e21_V_per_m2": 1.41, "asymmetry": 0.05, "Vzz_axis": "towards a neighbouring O", "isotope": "14N", "quadrupole_coupling_size_MHz": 0.699, "highest_NQR_line_MHz": 0.533}, "O1": {"Vzz_1e21_V_per_m2": 19.7, "asymmetry": 0.91, "isotope": "17O", "quadrupole_coupling_size_MHz": 12.2, "highest_NQR_line_MHz": 3.27}, "O2": {"Vzz_1e21_V_per_m2": 19.8, "asymmetry": 0.85, "isotope": "17O", "quadrupole_coupling_size_MHz": 12.3, "highest_NQR_line_MHz": 3.32}, "O3": {"Vzz_1e21_V_per_m2": 20.1, "asymmetry": 0.96, "isotope": "17O", "quadrupole_coupling_size_MHz": 12.5, "highest_NQR_line_MHz": 3.31}, "O4": {"Vzz_1e21_V_per_m2": 20.6, "asymmetry": 0.34, "isotope": "17O", "quadrupole_coupling_size_MHz": 12.7, "highest_NQR_line_MHz": 3.74}, "O5": {"Vzz_1e21_V_per_m2": 20.3, "asymmetry": 0.44, "isotope": "17O", "quadrupole_coupling_size_MHz": 12.5, "highest_NQR_line_MHz": 3.63}, "O6": {"Vzz_1e21_V_per_m2": -20.1, "asymmetry": 0.95, "isotope": "17O", "quadrupole_coupling_size_MHz": 12.5, "highest_NQR_line_MHz": 3.32}}}, "structure": {"cell": {"a": 8.431, "b": 7.098, "c": 10.017, "beta": 120.19}, "sites": [["K", "2a", 0, 0, 0], ["Ag", "2d", 0.5, 0, 0.5], ["N", "4e", 0.1999, 0.2468, 0.3368], ["N", "4e", 0.3342, 0.6117, 0.1729], ["O", "4e", 0.0672, 0.1839, 0.7251], ["O", "4e", 0.2389, 0.7107, 0.2045], ["O", "4e", 0.2616, 0.2067, 0.9716], ["O", "4e", 0.2807, 0.1083, 0.3057], ["O", "4e", 0.3275, 0.6567, 0.0417], ["O", "4e", 0.4294, 0.0195, 0.7489]], "relaxed_in": "r²SCAN", "starting_structure": "a guess, made by putting other elements into another crystal's structure, and relaxing or resizing it with learned potentials"}, "ground_state": {"method": "r²SCAN", "program": "dft", "energy_above_hull_meV_per_atom": 0, "magnetic_order": "none"}, "notes_on_the_results": {"notes": ["By Löwdin's projections, N1's p orbital along the axis of Vzz holds 0.98 electrons, and the two across it 1.06 each on average; N2's p orbital along the axis of Vzz holds 0.98 electrons, and the two across it 1.06 each on average. These counts move charge from anions to cations, so they compare only between sites with like neighbours, and to about 0.03 electron. In our tests an imbalance of under 0.2 electron followed the gradient poorly.", "Where the asymmetry is near 1, Vzz's sign and axis say little."]}, "run_times": {"this_property": ["r²SCAN single point with electric field gradients (36 atoms, 72 k-points): 19 s on 16 vCPUs (Intel Xeon).", "r²SCAN single point (36 atoms, 72 k-points): 44 s on 16 vCPUs (Intel Xeon).", "Together these used 17 vCPU-minutes."]}}